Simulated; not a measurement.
{"material": "amorphous SiO₂/largely crystalline HfO₂ with an oxide layer of Po", "family": "dipole layers between amorphous silica and largely crystalline hafnia", "design": {"dopant": "Po", "codopant": null, "share": 50}, "added_cations_1e14_per_cm2": {"Po": 7.26}, "method": "Learned potentials made this structure. NEP89 quenched the two films, and PET-MAD relaxed them, and then, with every mass set to 25 u, melted the middle of the stack at 5000 K, held it at 3200 K for 4.5 ps, cooled it to 1400 K in 9 ps and then to 100 K, and relaxed it. r²SCAN at 500 eV (PAW, Γ point, dipole correction) then relaxed it for up to 12 steps, towards 0.12 eV/Å. Atoms tagged 0 stayed where the potentials put them, and those tagged 2 moved as one body. The undoped stacks' and crystalline oxides' values were calculated beforehand in the DFT code, with the same PAW files. A threshold shift is the vacuum step of a blank, which is the same stack with a layer of HfO₂, less this stack's.", "check_against_measurements": "This method missed its check: for six elements, differences between mean shifts were 0.32 V off, where 0.25 was allowed and predicting no change gives 0.44. That supports a large change's direction, and not its size. The other quantities are unchecked. No measured shift was compared for Po.", "limits": "There is no silicon channel, gate metal or fixed charge, and the layer was put at the interface by hand. The potentials have no explicit long-range electrostatics. PET-MAD's energies favour large dipoles more than r²SCAN's do, so it probably exaggerates differences between layers. The slab's free faces can set its gap. The melt's height is fixed by an assumed volume for each oxide, which the added thickness mostly repeats.", "note": "This is one small glass. Its step scatters from glass to glass by 0.6 to 1.2 V, depending on the layer, so only the mean of many is a prediction. A state's shares are as the DFT code divides it among the atoms, and another division would give other shares.", "zero_of_the_shifts": "The blank only adds HfO₂ to HfO₂, which should shift nothing, yet its vacuum step lies 0.26 ± 0.05 V from that of the stack with no layer, for an unknown cause. So the zero of these shifts is unsure by about that much, and those from the blank were mostly more negative than the measured ones.", "threshold_shift_of_all_cells_V": {"mean": -0.785, "standard_error": 0.059, "cells": 126, "mean_from_the_stack_with_no_layer": -0.517}, "r2SCAN": {"vacuum_step_hafnia_less_silica_eV": -0.9, "slab_gap_eV": 2.282, "highest_filled_state_shares": {"Si": 0.01, "O": 0.5, "Hf": 0.02, "Po": 0.47}, "lowest_empty_state_shares": {"Si": 0.02, "O": 0.49, "Hf": 0.03, "Po": 0.47}, "threshold_shift_V": -0.367, "largest_force_left_eV_per_angstrom": 1.91, "dopants": {"Po": {"effective_coordination_number": 3.87, "oxygen_bond_angstrom": 2.125, "share_of_its_oxygens_on_Si": 0.33, "share_of_its_oxygens_on_Hf": 0.56}}, "Si_O_Si_bridges": 42, "oxygens_on_one_Si": 12, "O_O_bonds": 1}, "structure_from_the_learned_potentials": {"cell_angstrom": [10.5, 10.5, 30.0], "elements": "Si O Si O O O O O O Si O O Si O O O Si O O O Si O O O Si O O O O O Si O Si Si Si Si Si Si O O O O O Si Si O O O Si O O Si O Si Si O O Si O Si O O O O Si O O O O O Si O O O O Hf O O O O Hf O O Hf O Hf Hf O O O O O Hf O Hf O Hf O Hf Hf Hf O Hf O Hf O Hf O Hf O O Hf O O Hf O Hf O O O O O O Hf Hf Hf Hf O O O O Hf O O O O O O O O O Hf O O Po O O O O O O O O Po O O Po O O Po O O Po Po O O Po Po", "tags": "110101100111101110000000111110101111000111001001001010011001101110010001122221121222121211112112111212122211222112112211121112211222222211112212111111111111111111111111", "positions_angstrom": [[7.242, 3.954, 13.976], [7.298, 0.062, 12.173], [9.562, 9.841, 6.783], [9.533, 9.904, 10.857], [8.583, 8.67, 6.175], [7.566, 4.568, 12.488], [1.564, 1.377, 12.299], [3.155, 3.699, 8.338], [9.185, 4.072, 6.078], [3.6, 5.544, 11.793], [3.871, 2.245, 11.583], [4.17, 9.903, 15.65], [7.75, 7.384, 9.902], [2.905, 9.26, 8.071], [3.827, 8.782, 10.547], [6.269, 3.393, 10.456], [2.632, 9.442, 9.651], [1.441, 1.63, 7.774], [7.373, 2.01, 6.258], [2.531, 6.176, 7.788], [7.741, 3.559, 6.709], [5.068, 5.57, 8.068], [2.299, 7.861, 5.848], [6.284, 1.317, 8.529], [2.424, 1.77, 11.008], [1.559, 2.842, 10.125], [9.514, 1.473, 12.422], [5.195, 5.285, 11.888], [5.394, 0.082, 15.252], [8.574, 0.166, 7.8], [8.08, 9.155, 15.458], [7.752, 3.458, 8.365], [3.813, 8.566, 12.156], [7.079, 2.449, 9.423], [6.579, 4.811, 11.209], [6.872, 9.03, 12.557], [7.122, 0.737, 7.273], [2.515, 6.272, 6.171], [0.587, 4.054, 7.794], [7.63, 8.628, 13.956], [4.103, 4.19, 17.243], [3.3, 5.547, 10.198], [2.121, 0.061, 5.87], [1.067, 1.28, 6.205], [10.334, 8.497, 10.775], [4.037, 5.784, 5.694], [10.129, 0.573, 5.871], [1.24, 8.713, 10.043], [3.575, 5.255, 8.622], [0.416, 9.106, 7.295], [7.217, 5.864, 10.148], [7.108, 8.424, 6.874], [8.2, 2.744, 14.294], [5.492, 5.781, 6.508], [1.964, 9.177, 6.745], [7.197, 8.156, 11.239], [5.258, 9.012, 12.766], [1.657, 3.068, 8.51], [7.347, 8.009, 8.434], [0.333, 1.113, 13.261], [9.377, 7.454, 9.986], [6.373, 9.893, 6.715], [3.431, 7.026, 12.458], [3.34, 1.914, 14.453], [8.629, 0.626, 11.398], [0.985, 2.749, 5.496], [1.237, 5.369, 5.622], [8.198, 1.647, 10.255], [6.233, 7.219, 6.242], [6.572, 4.59, 6.182], [0.334, 4.105, 6.193], [0.114, 6.249, 14.604], [7.485, 1.82, 20.836], [2.328, 8.375, 22.684], [0.565, 3.442, 24.499], [4.077, 7.261, 22.97], [5.822, 5.855, 22.485], [8.587, 10.226, 18.413], [4.087, 1.545, 20.729], [7.581, 0.635, 24.436], [7.534, 3.265, 19.142], [4.072, 3.446, 24.497], [0.571, 0.632, 24.441], [4.07, 2.01, 22.972], [2.048, 4.278, 15.532], [0.576, 7.258, 22.977], [7.394, 8.482, 18.948], [7.568, 3.444, 24.495], [9.262, 7.593, 18.637], [2.301, 6.856, 18.634], [9.306, 2.252, 19.221], [7.614, 2.33, 17.114], [9.319, 4.594, 24.072], [4.485, 1.516, 17.112], [5.931, 5.892, 20.364], [2.315, 0.598, 22.487], [9.212, 0.51, 20.295], [7.564, 9.76, 20.619], [10.396, 9.45, 17.711], [2.318, 4.593, 24.072], [2.314, 0.303, 20.345], [5.82, 3.126, 22.677], [9.182, 1.971, 15.889], [4.069, 5.885, 24.438], [0.566, 2.008, 22.97], [4.083, 8.693, 24.499], [6.429, 0.558, 17.077], [7.581, 7.195, 20.757], [5.822, 4.595, 24.066], [7.576, 8.694, 24.497], [5.827, 8.378, 22.675], [5.911, 0.488, 20.399], [0.44, 10.004, 19.683], [9.32, 5.854, 22.491], [2.179, 5.905, 20.369], [2.689, 3.984, 19.696], [9.33, 9.846, 24.068], [9.33, 8.376, 22.683], [8.586, 4.913, 18.213], [5.578, 4.149, 19.489], [3.402, 9.336, 19.78], [0.581, 8.691, 24.504], [5.665, 3.414, 14.005], [4.187, 2.875, 18.742], [9.294, 6.097, 20.182], [7.572, 2.01, 22.966], [5.829, 9.843, 24.067], [7.794, 4.696, 20.545], [5.833, 9.866, 18.665], [5.824, 0.601, 22.485], [7.568, 5.887, 24.444], [7.576, 7.261, 22.971], [4.073, 0.635, 24.44], [2.318, 3.122, 22.687], [9.325, 0.601, 22.48], [2.313, 5.85, 22.489], [0.731, 1.851, 20.77], [9.578, 8.622, 15.887], [6.026, 1.81, 18.866], [0.013, 0.758, 16.902], [0.57, 5.883, 24.449], [2.328, 9.844, 24.072], [2.444, 1.503, 18.657], [9.319, 3.128, 22.678], [8.941, 5.772, 16.335], [5.912, 7.085, 18.764], [2.643, 9.368, 12.934], [0.154, 10.129, 13.875], [4.058, 6.604, 20.849], [7.081, 8.808, 16.701], [3.462, 6.915, 16.03], [0.411, 2.094, 14.55], [0.106, 7.83, 12.253], [3.957, 5.061, 15.465], [9.931, 4.018, 15.94], [0.318, 4.713, 20.144], [0.757, 4.369, 13.989], [2.671, 4.663, 12.782], [0.54, 7.047, 20.885], [1.069, 8.308, 13.979], [2.62, 0.495, 10.05], [7.33, 5.14, 15.125], [0.797, 3.061, 19.035], [4.92, 1.589, 13.301], [8.002, 0.298, 15.52], [1.961, 9.3, 17.145], [2.724, 0.878, 16.252], [3.647, 8.143, 17.909]]}, "structure_after_r2SCAN": {"cell_angstrom": [10.5, 10.5, 30.0], "elements": "Si O Si O O O O O O Si O O Si O O O Si O O O Si O O O Si O O O O O Si O Si Si Si Si Si Si O O O O O Si Si O O O Si O O Si O Si Si O O Si O Si O O O O Si O O O O O Si O O O O Hf O O O O Hf O O Hf O Hf Hf O O O O O Hf O Hf O Hf O Hf Hf Hf O Hf O Hf O Hf O Hf O O Hf O O Hf O Hf O O O O O O Hf Hf Hf Hf O O O O Hf O O O O O O O O O Hf O O Po O O O O O O O O Po O O Po O O Po O O Po Po O O Po Po", "tags": "110101100111101110000000111110101111000111001001001010011001101110010001122221121222121211112112111212122211222112112211121112211222222211112212111111111111111111111111", "positions_angstrom": [[7.32, 3.949, 13.918], [7.402, 0.163, 12.112], [9.562, 9.841, 6.783], [9.624, 9.959, 10.833], [8.583, 8.67, 6.175], [7.646, 4.574, 12.437], [1.563, 1.454, 12.263], [3.155, 3.699, 8.338], [9.185, 4.072, 6.078], [3.65, 5.628, 11.777], [3.885, 2.292, 11.459], [4.172, 10.025, 15.674], [7.809, 7.405, 9.896], [2.905, 9.26, 8.071], [3.898, 8.843, 10.486], [6.314, 3.38, 10.471], [2.647, 9.464, 9.645], [1.441, 1.63, 7.774], [7.373, 2.01, 6.258], [2.531, 6.176, 7.788], [7.741, 3.559, 6.709], [5.068, 5.57, 8.068], [2.299, 7.861, 5.848], [6.284, 1.317, 8.529], [2.423, 1.803, 10.963], [1.528, 2.876, 10.111], [9.519, 1.765, 12.216], [5.23, 5.261, 11.874], [5.347, 0.107, 15.085], [8.574, 0.166, 7.8], [8.245, 9.219, 15.371], [7.752, 3.458, 8.365], [3.922, 8.656, 12.098], [7.085, 2.445, 9.407], [6.623, 4.816, 11.194], [6.977, 9.132, 12.493], [7.122, 0.737, 7.273], [2.515, 6.272, 6.171], [0.587, 4.054, 7.794], [7.766, 8.727, 13.857], [4.366, 4.757, 17.151], [3.339, 5.592, 10.185], [2.121, 0.061, 5.87], [1.067, 1.28, 6.205], [10.408, 8.52, 10.832], [4.037, 5.784, 5.694], [10.129, 0.573, 5.871], [1.278, 8.714, 10.012], [3.575, 5.255, 8.622], [0.416, 9.106, 7.295], [7.246, 5.89, 10.146], [7.108, 8.424, 6.874], [8.346, 2.815, 14.298], [5.492, 5.781, 6.508], [1.964, 9.177, 6.745], [7.24, 8.22, 11.189], [5.363, 9.134, 12.683], [1.657, 3.068, 8.51], [7.347, 8.009, 8.434], [0.245, 1.285, 13.117], [9.427, 7.49, 10.015], [6.373, 9.893, 6.715], [3.606, 7.117, 12.43], [3.321, 2.052, 14.23], [8.722, 0.703, 11.31], [0.985, 2.749, 5.496], [1.237, 5.369, 5.622], [8.249, 1.616, 10.103], [6.233, 7.219, 6.242], [6.572, 4.59, 6.182], [0.334, 4.105, 6.193], [0.004, 6.217, 14.641], [7.506, 1.935, 20.616], [2.343, 8.56, 22.444], [0.58, 3.626, 24.259], [4.092, 7.446, 22.731], [5.838, 6.04, 22.245], [8.804, 10.273, 18.238], [4.098, 1.903, 20.611], [7.596, 0.82, 24.196], [7.516, 3.402, 19.072], [4.088, 3.63, 24.258], [0.586, 0.818, 24.202], [4.086, 2.195, 22.733], [2.157, 4.575, 15.556], [0.592, 7.443, 22.738], [7.478, 8.627, 18.611], [7.584, 3.629, 24.255], [9.418, 7.728, 18.437], [2.423, 7.262, 18.532], [9.332, 2.365, 18.893], [7.565, 2.582, 16.97], [9.334, 4.779, 23.832], [4.594, 2.114, 16.697], [5.935, 6.076, 20.151], [2.33, 0.783, 22.247], [9.175, 0.673, 20.062], [7.488, 9.932, 20.309], [10.572, 9.421, 17.706], [2.334, 4.778, 23.832], [2.413, 0.578, 20.138], [5.836, 3.311, 22.437], [9.207, 2.034, 15.937], [4.085, 6.07, 24.199], [0.582, 2.193, 22.73], [4.098, 8.878, 24.259], [6.194, 1.026, 16.802], [7.604, 7.355, 20.468], [5.837, 4.78, 23.826], [7.592, 8.879, 24.257], [5.842, 8.563, 22.436], [5.71, 0.493, 20.123], [0.568, 10.173, 19.609], [9.335, 6.039, 22.252], [2.2, 6.109, 20.134], [2.696, 4.286, 19.309], [9.345, 10.031, 23.828], [9.346, 8.561, 22.444], [8.602, 5.091, 18.161], [5.615, 4.341, 19.29], [4.057, 9.927, 19.803], [0.597, 8.876, 24.265], [5.772, 3.374, 13.919], [4.223, 3.108, 18.406], [9.306, 6.198, 19.99], [7.587, 2.195, 22.726], [5.845, 10.028, 23.828], [7.774, 4.833, 20.462], [6.013, 10.06, 18.166], [5.839, 0.786, 22.245], [7.583, 6.072, 24.204], [7.592, 7.446, 22.732], [4.089, 0.82, 24.201], [2.333, 3.307, 22.447], [9.34, 0.786, 22.241], [2.328, 6.035, 22.249], [0.733, 2.081, 20.555], [9.839, 8.847, 15.709], [5.962, 1.961, 18.768], [0.162, 0.788, 16.773], [0.586, 6.068, 24.209], [2.343, 10.029, 23.833], [2.514, 1.773, 18.531], [9.334, 3.313, 22.439], [8.946, 5.823, 16.183], [5.813, 7.331, 18.568], [2.792, 9.536, 12.836], [-0.13, 10.263, 13.481], [4.08, 6.824, 20.642], [7.386, 8.429, 16.508], [3.64, 7.22, 15.918], [0.425, 2.127, 14.496], [0.287, 7.954, 12.295], [4.075, 5.352, 15.345], [9.999, 4.048, 16.036], [0.359, 4.863, 19.922], [0.837, 4.48, 14.044], [2.665, 4.821, 12.769], [0.548, 7.214, 20.656], [1.196, 8.826, 14.044], [2.594, 0.522, 10.014], [7.356, 5.169, 15.036], [0.843, 3.228, 18.831], [4.875, 1.631, 13.191], [7.984, 0.359, 15.538], [2.107, 9.457, 17.198], [2.27, 0.77, 15.736], [3.902, 8.385, 17.739]]}, "run_times": ["melt and quench of 2 cells with the learned potential PET-MAD, 64 runs (168 atoms): 2,073 to 5,626 s each on 4 vCPUs (AMD EPYC, Intel Xeon).", "r²SCAN relaxation, 128 runs (168 atoms): 518 to 2,267 s each on 16 vCPUs (AMD EPYC, Intel Xeon).", "HSE06 single point, 4 runs (168 atoms): 678 to 897 s each on 16 vCPUs (AMD EPYC)."]}